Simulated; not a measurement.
{"formula": "NaZr2(AsO4)3", "space_group": "R-3c", "property": "lattice thermal conductivity", "of": {"temperature_K": 600}, "method": {"name": "the phonons' Boltzmann equation with three-phonon, four-phonon and isotope scattering, and wave-like tunnelling between branches, on forces from r²SCAN", "program": "The DFT code, phono3py 4.13 and FourPhonon 1.3, with our own scripts for the force constants", "known_error": "In our tests near 300 K, some in PBEsol, crystals that were too anharmonic for this method or had imaginary modes came out at 0.3 to 4 times the measured value."}, "notes": ["An element's sites are numbered in the order in which the structure lists them.", "Wavevectors q are in the reciprocal axes of the conventional cell.", "The remaining notes are on the crystal's structure and ground state.", "The gap in r²SCAN is typically 20 to 30% too narrow, by our tests."], "caution": "Some of these results are doubtful; see the notes after them.", "structure": {"cell": {"a": 9.212, "c": 23.024}, "sites": [["Na", "6b", 0, 0, 0], ["Zr", "12c", 0, 0, 0.1426], ["As", "18e", 0.2913, 0, 0.25], ["O", "36f", 0.0092, 0.1915, 0.1904], ["O", "36f", 0.0225, 0.1843, 0.917]], "relaxed_in": "r²SCAN", "starting_structure": "a measured one from the Crystallography Open Database"}, "values": {"conductivity_W_per_m_K": null}, "ground_state": {"method": "r²SCAN", "program": "dft", "energy_above_hull_meV_per_atom": 0, "magnetic_order": "none"}, "notes_on_the_results": {"notes": ["The conductivity isn't settled, since at 600 K the calculated widths of its phonons are on average 11.7% of their frequencies, and we trust this perturbation theory only up to 8%. Without four-phonon scattering, whose calculated rates are unsure once they are so high, the mean width would be 6.3%. The fitted force constants give no imaginary phonon.", "The solution itself came to 1.17 W/(m K), as a mean over directions. That and the figures below may be far off, and count as no values. In our tests, crystals that were too anharmonic mostly came out at 0.4 to 0.9 times their measured conductivities, but CuI at 4 times. The force constants were fitted to the forces in 40 randomly displaced supercells, with Born charges found by perturbation theory with r²SCAN.", "By direction, the solution came to 1.20 W/(m K) in the plane of a and b, and 1.13 along c.", "The heat capacity is 2.39 MJ/(m³ K). In displacements as large as classical thermal motion's, the cubic forces are 21% of the harmonic ones. The strongest bonds set that figure, which says little of a loosely held atom. Over all the modes, most of which carry little heat, the phonons' widths are on average 11.7% of their frequencies, and would be 6.3% without four-phonon scattering. Four-phonon collisions make 36% of the scattering of those that carry the heat.", "Half of the heat is carried by phonons below 61 cm⁻¹, and nine tenths below 331, in a spectrum that reaches 1029 and whose widest gap runs from 514 to 813. Half is carried by free paths of over 1.6 nm, in modes that hold 1.2% of the heat capacity. Half is carried by phonons that are faster than 2.4 km/s, and half by those that live longer than 0.71 ps. These medians follow whichever modes still carry the heat, so more scattering can raise them.", "By frequency, in steps of 50 cm⁻¹ from zero, the shares of the heat are 43, 19, 11, 9, 4, 3, 2, 3 and 1%, with 5% above 450. By branch, counted from the lowest at each wavevector, the first 6 carry 17, 27, 4, 1, 1 and 1%, and the other 102 together 49%.", "These are the 8 modes with the largest shares of the heat on this mesh of 225 wavevectors, each with its number of equivalent wavevectors, its frequency, speed and lifetime, and their joint share: branch 2 at q = (1/5, 0, 0), ×6, 28 cm⁻¹, 3.4 km/s, 8.7 ps, 10.5%; branch 2 at q = (1/5, 0, 1/3), ×6, 34 cm⁻¹, 3.3 km/s, 5.7 ps, 5.2%; branch 1 at q = (0, 1/5, 1/3), ×6, 29 cm⁻¹, 2.8 km/s, 6.4 ps, 4.4%; branch 2 at q = (0, 1/5, 1/3), ×6, 30 cm⁻¹, 2.9 km/s, 4.3 ps, 3.1%; branch 1 at q = (1/5, 0, 0), ×6, 27 cm⁻¹, 2.9 km/s, 3.1 ps, 2.8%; branch 1 at q = (1/5, 0, 1/3), ×6, 32 cm⁻¹, 3.0 km/s, 2.9 ps, 2.2%; branch 1 at q = (0, 0, 1/3), ×2, 16 cm⁻¹, 3.3 km/s, 10 ps, 2.0%; branch 2 at q = (0, 0, 1/3), ×2, 16 cm⁻¹, 3.3 km/s, 10 ps, 2.0%. The modes nearest Γ also stand for the longer waves that the mesh misses, so their shares, and those of the lowest frequencies, depend on the mesh. The four-phonon rates are sampled at random, so the lifetime and share of a mode that is scattered mostly that way can be far off.", "It would be 28% higher without four-phonon scattering, the same with one isotope of each element, and the same by relaxation times, which treat every collision as resisting the flow. Tunnelling between modes gives 67% of it, or 0.79 W/(m K), which is left out of the shares of the heat above. Our own correction for the longest sound waves, which phono3py's mesh samples poorly, gives 4% of the conductivity. In grains of 100 nm, whose walls scatter every phonon, it is 1.14 W/(m K), or 97% as much. That includes 0.79 W/(m K) of tunnelling, which was calculated again with the walls' scattering added to the modes' widths. Of the heat in those grains, tunnelling aside, half is carried below 84 cm⁻¹ and nine tenths below 358, and the lowest three branches carry 44%. With tunnelling, the conductivity within such a grain is 1.16 W/(m K) along a, 1.16 along b and 1.10 along c. Tunnelling isn't calculated again for the mean values without four-phonon scattering and with one isotope of each element, but is held at 0.79 W/(m K).", "By the fitted force constants, the lowest optical mode at Γ is 61 cm⁻¹, with 80% of its kinetic energy on O (72% on O1) and 14% on As; and the lowest mode of the waves that double the cell, at q = (1/2, 0, 1/2), is 45 cm⁻¹, with 46% of its kinetic energy on O (25% on O1 and 21% on O2), 36% on As and 15% on Zr. A mode can be low because its atoms are heavy, so these shares needn't show which atom is held most loosely.", "At 600 K its phonons are strongly damped. Heat then also shifts their frequencies, which is left out, and can change the value by a third or more.", "A separate calculation of its harmonic spectrum, by frozen waves, found no imaginary mode at its own wavevectors."]}, "run_times": {"this_property": ["Drawing of randomly displaced supercells: 3 s on 4 vCPUs (AMD EPYC).", "r²SCAN single point, 44 runs: from 11 s (108 atoms, 2 k-points) to 58 s (144 atoms, 2×2×2 k-mesh) on 16 vCPUs (AMD EPYC), summing to 16 min.", "r²SCAN DFPT permittivity and Born charges with their ground state (36 atoms, 16 k-points, further k-points of its own for the field's response): 23 s on 16 vCPUs (AMD EPYC).", "phono3py and FourPhonon, phonon Boltzmann transport with three-phonon scattering and randomly sampled four-phonon processes, after a fit of force constants to given forces (36 atoms, 225 three-phonon q-points): 16 min on 16 vCPUs (AMD EPYC).", "Together these used 8.6 vCPU-hours."]}}